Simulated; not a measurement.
{"formula": "ZrN", "space_group": "Fm-3m", "property": "the formation energy and the cohesive energy", "method": {"name": "the RPA on formation and cohesion, starting from the crystal as relaxed in r²SCAN", "program": "VASP 6.6.1", "as_run": ["VASP calculated the energy by the RPA, with exact exchange, on r²SCAN's orbitals, for the structure that r²SCAN relaxed, and moved no atom."], "by_quantity": ["formation energy: RPA; from hcp Zr", "cohesive energy: RPA"], "in_general": "Exact exchange plus correlation in the random-phase approximation (RPA), on r²SCAN's orbitals, for the relaxed crystal, its elements and most free atoms, without vibrations. It takes metals and magnets. In our tests it missed 41 measured formation enthalpies by 0.05 eV per atom on average, and r²SCAN by 0.07. Twelve light insulators' cohesive energies were 0.1 to 0.4 eV per atom below the measurements in Goldzak et al. (2022). VASP gives the exchange and correlation energies. In a second check, our DFT code repeats them for the crystal and most elements, but no free atom. Our own scripts combine and extrapolate runs with several cutoffs, k-meshes, boxes and frozen cores.", "caveats": ["The error is judged from the changes with the k-mesh and from tests against a second program. The cohesive energy's error also has an allowance for the free atoms, which is largest, and partly a guess, for an open d shell. Both errors leave out the RPA's own error.", "The RPA's orbitals, r²SCAN's and not PBEsol's, were chosen here partly because they matched measured energies and volumes slightly better, in tests that may have included this crystal."]}, "notes": ["VASP calculated the energy by the RPA, with exact exchange, on r²SCAN's orbitals, for the structure that r²SCAN relaxed, and moved no atom.", "The error is judged from the changes with the k-mesh and from tests against a second program. The cohesive energy's error also has an allowance for the free atoms, which is largest, and partly a guess, for an open d shell. Both errors leave out the RPA's own error. Between two forms of one formula the elements cancel, which usually leaves an error of 0.01 to 0.025 eV per atom. The calculations went as far as 216 k-points for ZrN."], "caution": "Some of these results are doubtful; see the notes after them.", "structure": {"cell": {"a": 4.586}, "sites": [["Zr", "4a", 0, 0, 0], ["N", "4b", 0.5, 0.5, 0.5]], "relaxed_in": "r²SCAN", "starting_structure": "a measured one from the Crystallography Open Database"}, "values": {"formation_energy_by_the_RPA_in_eV_per_atom": "-1.85 (from hcp Zr)", "cohesive_energy_by_the_RPA_in_eV_per_atom": 7.2}, "notes_on_the_results": {"notes": ["Formation energy by the RPA: −1.85 ± 0.03 eV per atom, from hcp Zr (space group P6_3/mmc) and N₂ molecules, whose energies were found beforehand. Solid Zr is as r²SCAN+rVV10 relaxed it.", "r²SCAN itself gives a formation energy of −1.937 eV per atom, from ω-Zr (space group P6/mmm, lower in r²SCAN than its usual form). From the RPA's forms of the elements it would give about −1.94. In our tests on six d metals' nitrides with a sound measurement, this formula among them, the RPA came within 0.03 eV per atom for TiN and Mo₂N and bound the others 0.05 to 0.20 too weakly, and r²SCAN missed by 0.01 to 0.19, on either side. In a wider test, of 13, the RPA on r²SCAN's orbitals missed by up to 0.39, and r²SCAN by up to 0.26.", "Cohesive energy by the RPA: 7.20 ± 0.14 eV per atom, from free atoms, without zero-point motion. For comparison, it gives 5.9 ± 0.3 for hcp Zr and 4.77 for N₂ molecules, in eV per atom.", "r²SCAN itself gives a cohesive energy of 7.18 eV per atom. On the same structure as the RPA, exact exchange alone gives 3.7 eV per atom."], "on_the_method": {"caveats": ["From the RPA's forms of the elements it would give about −1.94. In our tests on six d metals' nitrides with a sound measurement, this formula among them, the RPA came within 0.03 eV per atom for TiN and Mo₂N and bound the others 0.05 to 0.20 too weakly, and r²SCAN missed by 0.01 to 0.19, on either side. In a wider test, of 13, the RPA on r²SCAN's orbitals missed by up to 0.39, and r²SCAN by up to 0.26."], "uncertainty_of_the_calculation": {"formation energy": "0.03 eV per atom", "cohesive energy": "0.14 eV per atom"}}}, "run_times": {"this_calculation": ["Choice of k-meshes: 2 s on 4 vCPUs (Intel Xeon).", "VASP, r²SCAN ground state (2 atoms, 18×18×18 k-mesh): 17 s on 16 vCPUs (AMD EPYC).", "VASP, RPA@r²SCAN total energy with its ground state (2 atoms, 32 k-points, 540 eV cutoff, all bands, 360 eV response cutoff): 89 s on 16 vCPUs (AMD EPYC).", "VASP, RPA@r²SCAN total energy at reduced cutoffs with its ground state, 3 runs (2 atoms, 400 eV cutoff, bands to 220 eV, 150 eV response cutoff): from 30 s (32 k-points) to 62 s (6×6×6 k-mesh) on 16 vCPUs, summing to 2.4 min.", "Together these used 67 vCPU-minutes."]}}